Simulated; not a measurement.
{"formula": "Li10PbSi2O10", "space_group": "C2/m", "property": "electric field gradients and quadrupole couplings", "method": {"name": "r²SCAN", "program": "dft", "known_error": "In our tests on 74 crystals, 83 quadrupole couplings of various elements lay typically 10% from the measured ones, and within 25% four times in five, though small ones can be far off."}, "notes": ["The gradients are for atoms at rest. Vzz is the tensor's principal value of largest size. A coupling is the size of eQVzz/h, for the isotope's tabulated quadrupole moment Q (Stone, IAEA, INDC(NDS)-0833, 2021). A site's number counts its element's sites in the structure's order.", "Spin–orbit coupling is left out, which can move the gradients at and beside Pb. In our tests it moved some heavy elements' by next to nothing, and Bi's in Bi₂Se₃ by over half.", "We haven't compared a gradient at Pb with measurement, so the known error doesn't cover it.", "The remaining notes are on the crystal's structure and ground state.", "The gap in r²SCAN is typically 20 to 30% too narrow, by our tests.", "With spin–orbit coupling a gap in r²SCAN is usually too narrow, so it needn't be nearer the real one than the gap without."], "caution": "Some of these results are doubtful; see the notes after them.", "structure": {"cell": {"a": 29.727, "b": 6.039, "c": 5.116, "beta": 99.46}, "sites": [["Li", "4i", 0.0078, 0, 0.7602], ["Li", "4i", 0.1761, 0, 0.4298], ["Li", "4i", 0.2298, 0, 0.1358], ["Li", "4i", 0.368, 0, 0.5137], ["Li", "8j", 0.0641, 0.214, 0.2298], ["Li", "8j", 0.1318, 0.2801, 0.0376], ["Li", "8j", 0.1949, 0.2586, 0.793], ["Pb", "4i", 0.461, 0, 0.2118], ["Si", "4i", 0.1005, 0, 0.6956], ["Si", "4i", 0.2807, 0, 0.6882], ["O", "4g", 0, 0.2501, 0], ["O", "4i", 0.0506, 0, 0.5031], ["O", "4i", 0.0946, 0, 0.01], ["O", "4i", 0.2277, 0, 0.739], ["O", "4i", 0.2856, 0, 0.3762], ["O", "4i", 0.4082, 0, 0.8566], ["O", "8j", 0.1298, 0.2186, 0.6437], ["O", "8j", 0.1937, 0.2741, 0.1756]], "relaxed_in": "r²SCAN", "starting_structure": "a calculated one from the Materials Project"}, "values": {"sites": {"Li1": {"Vzz_1e21_V_per_m2": -0.152, "asymmetry": 0.43, "Vzz_axis": "at 24° to its shortest bond (to O)", "isotope": "7Li", "quadrupole_coupling_size_MHz": 0.147, "highest_NQR_line_MHz": 0.076}, "Li2": {"Vzz_1e21_V_per_m2": 0.059, "asymmetry": 0.35, "Vzz_axis": "at 88° to its shortest bond (to O)", "isotope": "7Li", "quadrupole_coupling_size_MHz": 0.057, "highest_NQR_line_MHz": 0.029}, "Li3": {"Vzz_1e21_V_per_m2": 0.171, "asymmetry": 0.49, "Vzz_axis": "at 75° to its shortest bond (to O)", "isotope": "7Li", "quadrupole_coupling_size_MHz": 0.165, "highest_NQR_line_MHz": 0.086}, "Li4": {"Vzz_1e21_V_per_m2": 0.27, "asymmetry": 0.61, "Vzz_axis": "at 74° to its shortest bond (to O)", "isotope": "7Li", "quadrupole_coupling_size_MHz": 0.264, "highest_NQR_line_MHz": 0.14}, "Li5": {"Vzz_1e21_V_per_m2": -0.158, "asymmetry": 0.19, "Vzz_axis": "towards a neighbouring O", "isotope": "7Li", "quadrupole_coupling_size_MHz": 0.153, "highest_NQR_line_MHz": 0.077}, "Li6": {"Vzz_1e21_V_per_m2": -0.197, "asymmetry": 0.99, "isotope": "7Li", "quadrupole_coupling_size_MHz": 0.19, "highest_NQR_line_MHz": 0.11}, "Li7": {"Vzz_1e21_V_per_m2": 0.134, "asymmetry": 0.8, "Vzz_axis": "at 76° to its shortest bond (to O)", "isotope": "7Li", "quadrupole_coupling_size_MHz": 0.129, "highest_NQR_line_MHz": 0.071}, "Pb": {"Vzz_1e21_V_per_m2": -46.4, "asymmetry": 0.53}, "Si1": {"Vzz_1e21_V_per_m2": 0.49, "asymmetry": 0.49}, "Si2": {"Vzz_1e21_V_per_m2": -1.11, "asymmetry": 0.23}, "O1": {"Vzz_1e21_V_per_m2": 3.93, "asymmetry": 0.89, "isotope": "17O", "quadrupole_coupling_size_MHz": 2.43, "highest_NQR_line_MHz": 0.656}, "O2": {"Vzz_1e21_V_per_m2": 4.02, "asymmetry": 0.09, "isotope": "17O", "quadrupole_coupling_size_MHz": 2.49, "highest_NQR_line_MHz": 0.746}, "O3": {"Vzz_1e21_V_per_m2": 4.01, "asymmetry": 0.04, "isotope": "17O", "quadrupole_coupling_size_MHz": 2.48, "highest_NQR_line_MHz": 0.745}, "O4": {"Vzz_1e21_V_per_m2": 4.9, "asymmetry": 0.6, "isotope": "17O", "quadrupole_coupling_size_MHz": 3.03, "highest_NQR_line_MHz": 0.856}, "O5": {"Vzz_1e21_V_per_m2": 5.01, "asymmetry": 0.6, "isotope": "17O", "quadrupole_coupling_size_MHz": 3.1, "highest_NQR_line_MHz": 0.876}, "O6": {"Vzz_1e21_V_per_m2": 5.1, "asymmetry": 0.05, "isotope": "17O", "quadrupole_coupling_size_MHz": 3.16, "highest_NQR_line_MHz": 0.946}, "O7": {"Vzz_1e21_V_per_m2": 3.47, "asymmetry": 0.44, "isotope": "17O", "quadrupole_coupling_size_MHz": 2.15, "highest_NQR_line_MHz": 0.622}, "O8": {"Vzz_1e21_V_per_m2": 4.99, "asymmetry": 0.1, "isotope": "17O", "quadrupole_coupling_size_MHz": 3.09, "highest_NQR_line_MHz": 0.925}}}, "ground_state": {"method": "r²SCAN", "program": "dft", "energy_above_hull_meV_per_atom": 2, "magnetic_order": "none"}, "notes_on_the_results": {"notes": ["Where the asymmetry is near 1, Vzz's sign and axis say little."]}, "run_times": {"this_property": ["r²SCAN single point with electric field gradients (46 atoms, 96 k-points): 15 s on 16 vCPUs (AMD EPYC)."]}}